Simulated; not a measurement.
{"formula": "C9H18N2O3S", "space_group": "P2_1", "property": "orbital make-up of the electronic states", "method": {"name": "r²SCAN+rVV10, with Löwdin's projections of the states", "program": "our DFT code", "known_error": "In our tests on 61 crystals, our DFT code and VASP agreed within 0.05 eV on a centre and 1 point on a share nine times in ten, but another choice of orbitals often changes a share by 10 to 60% of itself, and typically moves a centre by 0.1 eV, or by 0.3 for an early metal's d and 0.7 for a metal's p."}, "notes": ["Our DFT code projects the states on free atoms' orbitals, made orthogonal by Löwdin's method, and our own script averages over energy, so counts and shares are approximate.", "A shell's centre is the mean energy of the middle 80% of its filled states, over all its element's atoms, and its marks are the means around their 10% and 90% points. Its count includes its share of the bonds, so a formally empty shell has one too.", "Energies are from the valence-band top, and states are counted down to −12 eV. A shell may have gaps between its marks, so its centre is a mean and needn't be a level. Weight in a distant band can pull a mark far out, and the centre too.", "The shares of the highest filled and the lowest empty state are means over any states that are degenerate with them. Those within 0.3 eV can differ, since a flatter band nearby can outweigh that state.", "The rest of the states lies in shells that aren't named, such as most elements' outer s, or in no orbital, as between the atoms.", "The remaining notes are on the crystal's structure and ground state.", "In a crystal of molecules, the gap in r²SCAN+rVV10 was typically 35 to 45% narrower than by G₀W₀ in our tests."], "caution": "Some of these results are doubtful; see the notes after them.", "structure": {"cell": {"a": 5.558, "b": 10.974, "c": 8.56, "beta": 94.21}, "sites": [["C", "2a", 0.026, 0, 0.3543], ["C", "2a", 0.0437, 0.4192, 0.3768], ["C", "2a", 0.0977, 0.2834, 0.1558], ["C", "2a", 0.1609, 0.3711, 0.0257], ["C", "2a", 0.1607, 0.4747, 0.5283], ["C", "2a", 0.3262, 0.6253, 0.1616], ["C", "2a", 0.3716, 0.4013, 0.6025], ["C", "2a", 0.4238, 0.4159, 0.0456], ["C", "2a", 0.4554, 0.5544, 0.0401], ["H", "2a", 0.0353, 0.4479, 0.0247], ["H", "2a", 0.0602, 0.5458, 0.7481], ["H", "2a", 0.0958, 0.7639, 0.8527], ["H", "2a", 0.0984, 0.9131, 0.3173], ["H", "2a", 0.1247, 0.3247, 0.9133], ["H", "2a", 0.1726, 0.0567, 0.4043], ["H", "2a", 0.1345, 0.6022, 0.1557], ["H", "2a", 0.1954, 0.1978, 0.1464], ["H", "2a", 0.3162, 0.2951, 0.3675], ["H", "2a", 0.3087, 0.31, 0.6298], ["H", "2a", 0.337, 0.7229, 0.1365], ["H", "2a", 0.3515, 0.0756, 0.9456], ["H", "2a", 0.3901, 0.5897, 0.9248], ["H", "2a", 0.4031, 0.0602, 0.6631], ["H", "2a", 0.4411, 0.4455, 0.7103], ["H", "2a", 0.5103, 0.3832, 0.1564], ["H", "2a", 0.4722, 0.8766, 0.0455], ["H", "2a", 0.5205, 0.3932, 0.5267], ["O", "2a", 0.0788, 0.7014, 0.4206], ["O", "2a", 0.1497, 0.9587, 0.6837], ["O", "2a", 0.4404, 0.6612, 0.6024], ["N", "2a", 0.1674, 0.3315, 0.3105], ["N", "2a", 0.432, 0.6024, 0.3211], ["S", "2a", 0.2787, 0.6237, 0.4705]], "relaxed_in": "r²SCAN+rVV10", "starting_structure": "a measured one from the Crystallography Open Database"}, "values": {"filled_shells": {"C 2p": {"electrons_per_atom": 3.0, "centre_eV": -4.36, "lower_mark_eV": -8.3, "upper_mark_eV": -1.9}, "H 1s": {"electrons_per_atom": 0.7, "centre_eV": -4.84, "lower_mark_eV": -10.1, "upper_mark_eV": -1.9}, "O 2p": {"electrons_per_atom": 4.8, "centre_eV": -2.92, "lower_mark_eV": -6.5, "upper_mark_eV": -0.5}, "N 2p": {"electrons_per_atom": 3.9, "centre_eV": -4.52, "lower_mark_eV": -9.6, "upper_mark_eV": -0.2}, "S 3p": {"electrons_per_atom": 1.6, "centre_eV": -6.7, "lower_mark_eV": -9.9, "upper_mark_eV": -3.3}}, "shares_within_0.3_eV_of_the_valence_band_top_percent": {"O 2p": 40, "N 2p": 37, "C 2p": 13, "H 1s": 6, "the rest": 3}, "shares_within_0.3_eV_of_the_conduction_band_bottom_percent": {"C 2p": 43, "O 2p": 21, "N 2p": 13, "H 1s": 5, "S 3p": 4, "the rest": 15}, "shares_of_the_highest_filled_state_percent": {"N 2p": 55, "O 2p": 19, "C 2p": 14, "H 1s": 9, "the rest": 3}, "shares_of_the_lowest_empty_state_percent": {"C 2p": 42, "O 2p": 20, "N 2p": 13, "H 1s": 5, "S 3p": 4, "the rest": 15}}, "ground_state": {"method": "r²SCAN+rVV10", "program": "our DFT code", "energy_above_hull_meV_per_atom": 142, "magnetic_order": "none"}, "notes_on_the_results": {"notes": ["What a shell has below the lowest energy that is counted, as in the 2s bands of N, O and F, is left out, so its count can be short. That limit may run through a band here, so the marks and centres of H 1s may depend on it.", "The remaining notes are on the crystal's structure and ground state.", "Its volume ends 6% smaller than in the measured structure from which it began. The calculation leaves out thermal and zero-point expansion."]}, "run_times": {"this_property": ["Our DFT code, r²SCAN+rVV10 single point with density of states (66 atoms, 45 k-points, 350-point k-mesh for the density of states): 4.6 min on 16 vCPUs (Intel Xeon)."]}}